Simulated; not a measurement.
{"formula": "NpZn3P3", "space_group": "P6_3/mmc", "property": "electric field gradients and quadrupole couplings", "method": {"name": "r²SCAN", "program": "dft", "known_error": "In our tests on 74 crystals, none a known magnet or with a U, 83 quadrupole couplings lay typically 10% from the measured ones, but small ones can be far off, and in four salts with nearly degenerate d orbitals Fe's Mössbauer splittings were mostly 1.6 to 3 times too large."}, "notes": ["The gradients are for atoms at rest. Vzz is the tensor's principal value of largest size. A coupling is the size of eQVzz/h, for the isotope's tabulated quadrupole moment Q (Stone, IAEA, INDC(NDS)-0833, 2021). A site's number counts its element's sites in the structure's order.", "Spin–orbit coupling is left out, which can move the gradients at and beside Np. In our tests it moved some heavy elements' by next to nothing, and Bi's in Bi₂Se₃ by over half.", "The gradients are those of the magnetic state, whose order, uneven filling of the orbitals or slight distortion can give a site a gradient or an asymmetry that the structure's symmetry forbids. Where it makes a site's atoms differ, the largest is given. An NQR line leaves out the hyperfine field of that order, which would split it.", "The remaining notes are on the crystal's structure and ground state.", "A partly filled 5f shell has several states in r²SCAN, and a calculation can end in one that is up to 0.1 eV per atom above the lowest, with another gap and another ranking of the magnetic orders. In our tests, r²SCAN's volumes for metals with moments on uranium, plutonium or americium ran from 6% too small to 15% too large.", "The ground state's moments on neptunium are the spins alone, without the orbital moments that spin–orbit coupling brings. The real moments on neptunium, and their order, may be quite different, and in many such metals they vanish.", "DFT can miss strong correlation in the 5f bands of neptunium, so the real states at the Fermi level may be quite different.", "r²SCAN can give a metal moments that are too large, or that the real one lacks, and can choose the wrong order."], "caution": "Some of these results are doubtful; see the notes after them.", "structure": {"cell": {"a": 4, "c": 19.756}, "sites": [["Np", "2a", 0, 0, 0], ["Zn", "2c", "1/3", "2/3", 0.25], ["Zn", "4f", "1/3", "2/3", 0.6288], ["P", "2d", "1/3", "2/3", 0.75], ["P", "4f", "1/3", "2/3", 0.0859]], "relaxed_in": "r²SCAN", "starting_structure": "a guess, made by putting other elements into another crystal's structure, and relaxing or resizing it with learned potentials"}, "values": {"sites": {"Np": {"Vzz_1e21_V_per_m2": null}, "Zn1": {"Vzz_1e21_V_per_m2": 14.6, "asymmetry": 0.0, "Vzz_axis": "along c", "isotope": "67Zn", "quadrupole_coupling_size_MHz": 43.0, "highest_NQR_line_MHz": 12.9}, "Zn2": {"Vzz_1e21_V_per_m2": -0.98, "asymmetry": 0.0, "Vzz_axis": "along c (towards a neighbouring P)", "isotope": "67Zn", "quadrupole_coupling_size_MHz": 2.88, "highest_NQR_line_MHz": 0.865}, "P1": {"Vzz_1e21_V_per_m2": 3.04, "asymmetry": 0.0}, "P2": {"Vzz_1e21_V_per_m2": -1.86, "asymmetry": 0.0}}}, "ground_state": {"method": "r²SCAN", "program": "dft", "energy_above_hull_meV_per_atom": 0, "magnetic_order": "ferromagnetic", "kind_of_order_is_decided_in_this_method": false}, "notes_on_the_results": {"notes": ["In 10²¹ V/m², Vzz comes out as +14.1 (asymmetry 0.00) at Np. That isn't given as a value, since the f shell may be partly filled, and this calculation can't be relied on for which of its orbitals are filled.", "At P1 and P2, a coarser mesh of k-points may change the gradient by up to a quarter, or by 0.04 × 10²¹ V/m² where it is small.", "The remaining notes are on the crystal's structure and ground state.", "The magnetic order is undecided, since the lowest states are too close to rank with confidence."]}, "run_times": {"this_property": ["r²SCAN single point with electric field gradients, 2 runs (14 atoms, spin-polarised): 29 s (441 k-points) and 52 s (1,024 k-points) on 16 vCPUs (AMD EPYC)."]}}